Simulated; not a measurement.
{"formula": "MnNiAl12", "space_group": "Amm2", "property": "electric field gradients and quadrupole couplings", "method": {"name": "r²SCAN", "program": "our DFT code", "known_error": "In our tests on 74 crystals, none a known magnet or with a U, 83 quadrupole couplings lay typically 10% from the measured ones, but small ones can be far off, and in four salts with nearly degenerate d orbitals Fe's Mössbauer splittings were mostly 1.6 to 3 times too large."}, "notes": ["The gradients are for atoms at rest. Vzz is the tensor's principal value of largest size. A coupling is the size of eQVzz/h, for the isotope's tabulated quadrupole moment Q (Stone, IAEA, INDC(NDS)-0833, 2021). A site's number counts its element's sites in the structure's order.", "The gradient at Ni is less sure than the known error says. In our repeats of gradients over 0.3 × 10²¹ V/m² that passed our other checks, our DFT code's and VASP's sizes differed by over a quarter at 17 of 48 sites of Ni and 12 of 44 of Ir, against 4% of all others.", "The gradients are those of the magnetic state, whose order, uneven filling of the orbitals or slight distortion can give a site a gradient or an asymmetry that the structure's symmetry forbids. Where it makes a site's atoms differ, the largest is given. An NQR line leaves out the hyperfine field of that order, which would split it.", "The remaining notes are on the crystal's structure and ground state.", "r²SCAN can give a metal moments that are too large, or that the real one lacks, and can choose the wrong order."], "caution": "Some of these results are doubtful; see the notes after them.", "values": {"sites": {"Mn": {"Vzz_1e21_V_per_m2": -1.79, "asymmetry": 0.36, "isotope": "55Mn", "quadrupole_coupling_size_MHz": 14.3, "highest_NQR_line_MHz": 4.18}, "Ni": {"Vzz_1e21_V_per_m2": 0.66, "asymmetry": 0.85, "isotope": "61Ni", "quadrupole_coupling_size_MHz": 2.59, "highest_NQR_line_MHz": 1.44}, "Al1": {"Vzz_1e21_V_per_m2": -2.81, "asymmetry": 0.01, "Vzz_axis": "towards a neighbouring Mn", "isotope": "27Al", "quadrupole_coupling_size_MHz": 9.97, "highest_NQR_line_MHz": 2.99}, "Al2": {"Vzz_1e21_V_per_m2": 1.61, "asymmetry": 0.95, "Vzz_axis": "at 83° to its shortest bond (to Ni)", "isotope": "27Al", "quadrupole_coupling_size_MHz": 5.7, "highest_NQR_line_MHz": 1.52}, "Al3": {"Vzz_1e21_V_per_m2": -3.51, "asymmetry": 0.35, "Vzz_axis": "at 16° to its shortest bond (to Mn)", "isotope": "27Al", "quadrupole_coupling_size_MHz": 12.5, "highest_NQR_line_MHz": 3.65}, "Al4": {"Vzz_1e21_V_per_m2": -1.71, "asymmetry": 0.04, "Vzz_axis": "at 16° to its shortest bond (to Ni)", "isotope": "27Al", "quadrupole_coupling_size_MHz": 6.06, "highest_NQR_line_MHz": 1.82}, "Al5": {"Vzz_1e21_V_per_m2": 1.97, "asymmetry": 0.72, "Vzz_axis": "along c", "isotope": "27Al", "quadrupole_coupling_size_MHz": 6.99, "highest_NQR_line_MHz": 1.94}}}, "structure": {"cell": {"a": 8.714, "b": 7.445, "c": 6.473}, "sites": [["Mn", "2a", 0, 0, 0], ["Ni", "2b", 0.5, 0, 0.0672], ["Al", "4c", 0.1508, 0, 0.6803], ["Al", "4c", 0.3481, 0, 0.3875], ["Al", "4d", 0, 0.18, 0.3304], ["Al", "4e", 0.5, 0.1826, 0.7387], ["Al", "8f", 0.2511, 0.1789, 0.0305]], "relaxed_in": "r²SCAN", "starting_structure": "a guess, made by putting other elements into another crystal's structure, and relaxing or resizing it with learned potentials"}, "ground_state": {"method": "r²SCAN", "program": "our DFT code", "energy_above_hull_meV_per_atom": 44, "magnetic_order": "antiferromagnetic"}, "notes_on_the_results": {"notes": ["By Löwdin's projections, Al1's p orbital along the axis of Vzz holds 0.79 electrons, and the two across it 0.67 each on average; Al3's p orbital along the axis of Vzz holds 0.82 electrons, and the two across it 0.62 each on average; Al5's p orbital along the axis of Vzz holds 0.68 electrons, and the two across it 0.78 each on average. These counts move charge from anions to cations, so they compare only between sites with like neighbours, and to about 0.03 electron. In our tests an imbalance of under 0.2 electron followed the gradient poorly.", "At Mn and Ni, a coarser mesh of k-points may change the gradient by up to a quarter, or by 0.04 × 10²¹ V/m² where it is small.", "Where the asymmetry is near 1, Vzz's sign and axis say little."]}, "run_times": {"this_property": ["Our DFT code, r²SCAN single point with electric field gradients, 2 runs (28 atoms, spin-polarised): 40 s (144 k-points) and 42 s (240 k-points) on 16 vCPUs (AMD EPYC).", "Our DFT code, r²SCAN single point (28 atoms, 240 k-points, spin-polarised): 35 s on 16 vCPUs (AMD EPYC).", "Together these used 31 vCPU-minutes."]}}